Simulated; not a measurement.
{"formula": "NpAm6O12", "space_group": "R-3", "property": "Mössbauer parameters", "of": {"nucleus": "237Np"}, "method": {"name": "r²SCAN", "program": "dft", "known_error": "In our tests its isomer shifts missed 6 measured ones by 6 mm/s on average, of a range of 92."}, "notes": ["The parameters are for atoms at rest. They are calculated with harder PAW data than usual. Velocities are for the γ ray of 59.54 keV. They are calculated without the U, on the structure and in the magnetic order that r²SCAN+U gave. The coupling is eQVzz, for the ground level's tabulated quadrupole moment Q of +3886 mb (Stone, IAEA, INDC(NDS)-0833, 2021).", "The isomer shift is against NpAl₂, from the density at the nucleus by a straight line that is fitted to the measured shifts of 6 sites. So few sites, of which only one is in a metal, make the known error itself unsure. The one of Np(VI) was missed by 16 mm/s when it was left out of the fit. We haven't compared this nucleus's calculated couplings with measured ones.", "Spin–orbit coupling is left out, which can move the gradients at and beside Np and Am. In our tests it moved some heavy elements' by next to nothing, and Bi's in Bi₂Se₃ by over half.", "The gradients are those of the magnetic state, whose order, uneven filling of the orbitals or slight distortion can give a site a gradient or an asymmetry that the structure's symmetry forbids.", "The remaining notes are on the crystal's structure and ground state.", "Nearly all the compounds of Am from which the hull is built are copies of like elements' compounds, so a missing competing phase is likelier than usual.", "A partly filled 5f shell has several states in r²SCAN, and a calculation can end in one that is up to 0.1 eV per atom above the lowest, with another gap and another ranking of the magnetic orders. In our tests against measurement, r²SCAN bound trivalent americium too weakly, by about 0.8 eV for each Am atom, and tetravalent by 0.4. So it can make americium divalent where it really isn't.", "The ground state's moments on neptunium and americium are the spins alone, without the orbital moments that spin–orbit coupling brings. The real moments on neptunium and americium, and their order, may be quite different, or they may vanish.", "r²SCAN+U can choose the wrong magnetic order, or give one to a crystal that really has none."], "caution": "The crystal's structure or ground state is in some doubt; see the notes after the results.", "values": {"sites": {"Np": {"isomer_shift_mm_per_s": -32, "quadrupole_coupling_mm_per_s": null}}}, "structure": {"cell": {"a": 10.151, "c": 9.633}, "sites": [["Np", "3a", 0, 0, 0], ["Am", "18f", 0.046, 0.2552, 0.6519], ["O", "18f", 0.0325, 0.2239, 0.4], ["O", "18f", 0.0409, 0.2038, 0.892]], "relaxed_in": "r²SCAN+U (U = 1 eV on Np)", "starting_structure": "a guess, made by putting other elements into another crystal's structure, with its cell estimated from like compounds, by learned potentials and a fit to DFT's volumes"}, "ground_state": {"method": "r²SCAN+U", "program": "dft", "energy_above_hull_meV_per_atom": 0, "magnetic_order": "ferromagnetic"}, "notes_on_the_results": {"notes": ["At Np the calculation gives a quadrupole coupling eQVzz of +111.03 mm/s, from Vzz = +56.7 along c and η = 0.19, with Vzz in 10²¹ V/m².", "No quadrupole coupling is given as a value, since the f shell may be partly filled, and this calculation can't be relied on for which of its orbitals are filled.", "No hyperfine field is given, since at Np it usually comes mostly from the 5f electrons' orbital moment, which needs spin–orbit coupling.", "The remaining notes are on the crystal's structure and ground state.", "A distortion to a lower symmetry strains the crystal by up to 0.2% and shifts atoms by up to 0.02 Å, which is averaged out in the structure that is given.", "The electrons with a U may settle in several states, and this is the lowest that a search found in this cell.", "r²SCAN puts the filled 5f levels of americium too high and the empty ones too low, which can close a gap, and then makes its magnetic order unreliable. Such salts are usually insulators, so the real crystal may well have a gap.", "Spin–orbit coupling takes the ground state's density of states at the Fermi level from 0.47 to 0.60 per eV per atom."]}, "run_times": {"this_property": ["r²SCAN single point, 2 runs (38 atoms, spin-polarised): 2.5 min (18 k-points) and 17 min (160 k-points) on 16 vCPUs (Intel Xeon).", "r²SCAN single point with electric field gradients, 2 runs (38 atoms, spin-polarised, 800 eV cutoff): 4.1 min (96 k-points) and 16 min (180 k-points) on 32 vCPUs (AMD EPYC).", "Together these used 16 vCPU-hours."]}}